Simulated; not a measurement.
{"formula": "Cd5TeS4", "space_group": "I-4m2", "property": "Seebeck coefficient against doping and temperature", "of": {"carriers": "holes"}, "method": {"name": "Boltzmann equation at a constant relaxation time, on r²SCAN's bands with spin–orbit coupling and without rVV10", "program": "The DFT code and BoltzTraP2 26.3.1", "known_error": "In our tests on 18 doped crystals with gaps under 1 eV in r²SCAN, it missed 76 measured coefficients by 24 μV/K in the median, and nine in ten by under 100. Our checks add no k-points between the lines that a note describes, so a value can occasionally be off by several times what they show, above all where many bands cross near an edge, as in a supercell."}, "notes": ["Each mass is that of one parabolic band with as many holes and the same conductivity or Seebeck coefficient. Those are of the holes alone, and count the undoped crystal's own among them.", "While one sign of carrier conducts, the coefficient depends on how the relaxation time changes with energy, and not on its length. The second set of values has scattering in proportion to the density of states, which in doped crystals missed measurements by more, nearly always falling short, and sometimes had the wrong sign.", "The highest power factor is sought among the dopings of 10¹⁷ to 10²¹ per cm³ that give the coefficient the carriers' own sign, and leave the Fermi level within 0.5 eV of the gap.", "Doping only moves the Fermi level in the static crystal's bands, which is crude at 10²¹ per cm³. Phonon drag and polarons are left out, and whether the crystal can be so doped or so heated isn't calculated.", "The remaining notes are on the crystal's structure and ground state.", "Without spin–orbit coupling, a narrow gap in r²SCAN+rVV10 of a compound of Sb, Te, Hg or Tl can be too wide as well as too narrow.", "With spin–orbit coupling a gap in r²SCAN+rVV10 is usually too narrow, so it needn't be nearer the real one than the gap without."], "caution": "Some of these results are doubtful; see the notes after them.", "values": {"net_doping_per_cm3": [1e+18, 1e+19, 1e+20, 1e+21], "seebeck_coefficient_microvolt_per_K": {"300 K": [496, 305, 177, 68], "600 K": [662, 466, 281, 97], "900 K": [429, 508, 316, 116]}, "seebeck_coefficient_with_scattering_by_density_of_states_microvolt_per_K": {"300 K": [418, 225, 62, 89], "600 K": [540, 360, 188, 108], "900 K": [-430, 356, 265, 122]}, "seebeck_coefficient_by_axis_microvolt_per_K": {"a": {"300 K": [496, 305, 177, 68], "600 K": [663, 466, 281, 98], "900 K": [508, 510, 316, 116]}, "c": {"300 K": [446, 262, 131, 31], "600 K": [531, 396, 215, 83], "900 K": [-598, 132, 288, 163]}}, "conductivity_over_relaxation_time_1e18_per_ohm_m_s": {"300 K": [0.041, 0.4, 3.5, 35], "600 K": [0.035, 0.35, 3.5, 33], "900 K": [0.045, 0.34, 3.3, 32]}, "conductivity_over_relaxation_time_by_axis_1e18_per_ohm_m_s": {"a": {"300 K": [0.061, 0.6, 5.2, 52], "600 K": [0.053, 0.53, 5.2, 50], "900 K": [0.063, 0.51, 5.0, 48]}, "c": {"300 K": [0.00072, 0.0065, 0.049, 0.17], "600 K": [0.00039, 0.0037, 0.032, 0.17], "900 K": [0.0097, 0.0037, 0.026, 0.2]}}, "undoped_seebeck_coefficient_microvolt_per_K": {"600 K": -436, "900 K": -277}, "undoped_seebeck_coefficient_with_scattering_by_density_of_states_microvolt_per_K": {"600 K": -668, "900 K": -438}, "undoped_seebeck_coefficient_by_axis_microvolt_per_K": {"a": {"600 K": -319, "900 K": -187}, "c": {"600 K": -736, "900 K": -510}}, "undoped_conductivity_over_relaxation_time_1e18_per_ohm_m_s": {"600 K": 0.0019, "900 K": 0.048}, "undoped_conductivity_over_relaxation_time_by_axis_1e18_per_ohm_m_s": {"a": {"600 K": 0.002, "900 K": 0.052}, "c": {"600 K": 0.0016, "900 K": 0.04}}, "undoped_carriers_of_each_sign_per_cm3": {"600 K": 8800000000000000.0, "900 K": 2.5e+17}, "fermi_level_below_the_valence_band_top_eV": {"300 K": [-0.08, -0.02, 0.06, 0.19], "600 K": [-0.24, -0.12, 0.01, 0.19], "900 K": [-0.42, -0.24, -0.06, 0.18]}, "conductivity_mass_in_electron_masses": {"300 K": [0.68, 0.7, 0.81, 0.81], "600 K": [0.8, 0.8, 0.82, 0.84], "900 K": [0.84, 0.84, 0.84, 0.88]}, "seebeck_mass_in_electron_masses": {"300 K": [1.0, 1.1, 1.7, 2.3], "600 K": [1.9, 1.9, 2.0, 1.7], "900 K": [1.8, 1.8, 1.8, 1.4]}, "highest_power_factor_over_relaxation_time_1e10_W_per_m_K2_s": {"300 K": 27, "600 K": 43, "900 K": 53}, "doping_at_that_power_factor_per_cm3": {"300 K": 5e+20, "600 K": 5e+20, "900 K": 5e+20}, "seebeck_coefficient_at_that_power_factor_microvolt_per_K": {"300 K": 127, "600 K": 165, "900 K": 180}, "gap_of_these_bands_eV": 0.8}, "structure": {"cell": {"a": 4.256, "c": 29.538}, "sites": [["Cd", "2a", 0, 0, 0], ["Cd", "4e", 0, 0, 0.1896], ["Cd", "4e", 0, 0, 0.4056], ["Te", "2c", 0, 0.5, 0.25], ["S", "4f", 0, 0.5, 0.0472], ["S", "4f", 0, 0.5, 0.6418]], "relaxed_in": "r²SCAN+rVV10", "starting_structure": "a calculated one from the Materials Project"}, "ground_state": {"method": "r²SCAN+rVV10", "program": "dft", "energy_above_hull_meV_per_atom": 23, "magnetic_order": "none"}, "notes_on_the_results": {"notes": ["The undoped crystal's own electrons and holes change the coefficient by 10 μV/K or more up to 10¹⁸ per cm³ at 900 K, and the second set's often at heavier doping and lower temperature too. Those values hang on the gap, and on giving electrons and holes the same relaxation time. r²SCAN usually makes a gap too narrow. HSE06 gives these bands a gap of 1.21 eV.", "The bands have a gap of 0.80 eV, against a gap of 0.95 eV without spin–orbit coupling.", "The sums count the calculated bands' states within 1.2 eV of the band edges, with BoltzTraP2's limit on the Fermi function's argument (fd._FD_XMAX) set to 60. For the second set, our script finds the mean squared velocity at each energy in bins of 0.005 meV, on up to eight randomly shifted k-meshes.", "BoltzTraP2 interpolated the bands from 582 k-points that symmetry leaves distinct, and misses further points near the edges by about 1 meV. The crystal's lattice planes lie up to 14.8 Å apart, so each k-point near a band edge was put on a line of 16 across the zone, at right angles to those planes. As a check, the sums were repeated with lines of half as many, and with a Fourier series that is smoother from one line to the next, each time with other random shifts. That changes the given tables of Seebeck coefficients and conductivities by 2% or less, with a coefficient's size taken as at least 86 μV/K and at most 500.", "The undoped values hang on the gap, and the coefficient above all on the assumption that electrons and holes have the same relaxation time. At 600 K they hold only for a perfect crystal, since a real one's defects can outnumber so few carriers. At 300 K so few carriers cross the gap that they aren't given.", "The values without an axis are for grains of all orientations side by side. It can conduct under 5% as well along c as it does at best, so the coefficient there is of little use, and a few carriers of the other sign can set it.", "The remaining notes are on the crystal's structure and ground state.", "Learned potentials relaxed some other structures of this formula and put them higher, and DFT didn't calculate them, so one may still be lower."]}, "run_times": {"this_property": ["r²SCAN single point, 2 runs (10 atoms): 16 s (49 k-points) and 19 s (144 k-points) on 4 vCPUs.", "r²SCAN single point with band energies, 2 runs (10 atoms, 100 k-points): 25 s (bands at 16 k-points) and 37 s (bands at 75 k-points) on 4 vCPUs (AMD EPYC).", "r²SCAN+SOC single point with band energies, 6 runs (10 atoms, 81 k-points): from 20 s (bands at 12 k-points) to 3.6 min (bands at 171 k-points) on 16 vCPUs, summing to 10 min.", "BoltzTraP2, band interpolation and Boltzmann transport, 3 runs (10 atoms, 14 bands): from 21 s to 27 s (both of those: 582 irreducible k-points) on 4 vCPUs (AMD EPYC), summing to 72 s.", "Together these used 2.9 vCPU-hours."]}}